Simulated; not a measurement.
{"formula": "Li2IrO3", "space_group": "P-1", "property": "effective masses", "method": {"name": "r²SCAN without spin–orbit coupling or phonons, as the bare bands' conductivity masses, averaged over each edge's carriers at 300 K", "program": "The DFT code and BoltzTraP2 26.3.1", "known_error": "We have no test on bands as narrow as its electrons' and holes', whose masses depend strongly on the functional, and whose real carriers often hop as small polarons."}, "notes": ["A carrier's mass is the harmonic mean over directions.", "The distance to the next band is the least at one k-point, among the states within 0.1 eV of the edge.", "Spin–orbit coupling on its heavy atoms can change the masses markedly.", "Coordinates of k are in the reciprocal axes of the conventional cell."], "caution": "Some of these results are doubtful; see the notes after them.", "values": {"electron_mass_mₑ": 5.9, "electron_masses_by_direction_mₑ": {"at 15° from [101]": 3.0, "at 5° from the normal to the ac plane": 7.6, "at 13° from [10−1]": 22}, "electron_density_of_states_mass_mₑ": 9.5, "effective_density_of_conduction_states_at_300_K_per_cm3": 7.3e+20, "conduction_bottom_at": "zone-boundary point k = (0, 0.5, 0.5)", "distance_to_the_next_conduction_band_eV": 1.67, "hole_mass_mₑ": 3.4, "hole_masses_by_direction_mₑ": {"at 14° from [1−10]": 1.9, "at 21° from the normal to the ab plane": 4.2, "at 12° from [111]": 10}, "hole_density_of_states_mass_mₑ": 6.8, "effective_density_of_valence_states_at_300_K_per_cm3": 4.5e+20, "valence_top_at": "near k = (−0.18, 0.24, 0.34)", "distance_to_the_next_valence_band_eV": 0.36}, "structure": {"cell": {"a": 4.952, "b": 4.963, "c": 5.068, "alpha": 81.32, "beta": 71.82, "gamma": 64.43}, "sites": [["Li", "1a", 0, 0, 0], ["Li", "1f", 0.5, 0, 0.5], ["Li", "2i", 0.1515, 0.6838, 0.5028], ["Ir", "2i", 0.3464, 0.346, 0.998], ["O", "2i", 0.0729, 0.3467, 0.7792], ["O", "2i", 0.2692, 0.0051, 0.2212], ["O", "2i", 0.4084, 0.6799, 0.74]], "relaxed_in": "r²SCAN", "starting_structure": "a calculated one from the Open Quantum Materials Database"}, "ground_state": {"method": "r²SCAN", "program": "dft", "energy_above_hull_meV_per_atom": 0, "magnetic_order": "none"}, "notes_on_the_results": {"notes": ["The gap of these bands, 0.53 eV, is well under HSE06's with spin–orbit coupling, 1.51, so their edges may be other states than the real ones, or have other shapes.", "The remaining notes are on the crystal's structure and ground state.", "The crystal's relaxation began in space group C2/m with 12 atoms in the primitive cell, and didn't keep that symmetry.", "In our tests on compounds of Rh, Ir, Pd, Pt or Au with oxygen or a halogen, so narrow a gap in r²SCAN was typically 45 to 65% narrower than HSE06's, which may itself be too wide."]}, "run_times": {"this_property": ["r²SCAN single point with band energies, 6 runs (12 atoms, 252 k-points): from 10 s (bands at 1 k-point) to 44 s (bands at 98 k-points) on 4 vCPUs (Intel Xeon), summing to 2.5 min.", "BoltzTraP2, band interpolation and Boltzmann transport (12 atoms, 3 bands, 629 irreducible k-points): 19 s on 4 vCPUs (AMD EPYC).", "Together these used 11 vCPU-minutes."]}}